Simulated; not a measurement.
{"formula": "SrV6O11", "space_group": "Cc", "property": "magnetic ground state among collinear orders", "method": {"name": "r²SCAN+U (U = 1 eV on V)", "program": "dft", "known_error": "On oxides and halides with a U in our tests, it told rightly whether a magnet has a net moment or is an antiferromagnet in 158 of 184, missed measured ordered moments by 0.3 μB on average, and gave an order to 10 of 11 that really have none. Its competing phases and elements may have used one too. Put on one zero, their energies agreed within 0.13 meV per atom in nine of ten, but about one magnetic run in fifty ended in another state."}, "notes": ["The moments are spins alone, and a site's is that within a sphere whose radius is about 0.4 of its atom's shortest bond.", "A label such as V4 counts that element's sites, in the structure's order.", "In our tests on oxides, the gap in r²SCAN with a U missed measured ones by 0.5 eV on average, and was about as often too wide as too narrow.", "With a U, an order of the d orbitals can distort a crystal far more than it really does."], "caution": "Some of these results are doubtful; see the notes after them.", "structure": {"cell": {"a": 5.865, "b": 9.997, "c": 13.029, "beta": 90.26}, "sites": [["Sr", "4a", 0, 0.1691, 0], ["V", "4a", 0.0009, 0.4993, 0.6049], ["V", "4a", 0.0056, 0.0025, 0.7487], ["V", "4a", 0.0057, 0.1631, 0.4974], ["V", "4a", 0.0069, 0.499, 0.893], ["V", "4a", 0.2531, 0.2481, 0.7483], ["V", "4a", 0.2553, 0.2507, 0.2496], ["O", "4a", 0.0029, 0.1624, 0.3396], ["O", "4a", 0.0041, 0.1622, 0.6572], ["O", "4a", 0.006, 0.3272, 0.1674], ["O", "4a", 0.01, 0.3251, 0.8309], ["O", "4a", 0.0104, 0.3491, 0.4991], ["O", "4a", 0.2325, 0.4223, 0.9997], ["O", "4a", 0.2444, 0.0841, 0.8317], ["O", "4a", 0.2449, 0.085, 0.1672], ["O", "4a", 0.2698, 0.0825, 0.4989], ["O", "4a", 0.2746, 0.4138, 0.3309], ["O", "4a", 0.2761, 0.4141, 0.6697]], "relaxed_in": "r²SCAN+U (U = 1 eV on V)", "starting_structure": "a measured one from the Crystallography Open Database"}, "values": {"magnetic_order": "ferrimagnetic", "kind_of_order_is_decided_in_this_method": true, "net_moment_μB_per_formula_unit": 6.0, "magnetisation_T": 0.37, "site_moments_μB": {"V4": 1.44, "V1": 1.4, "V3": 0.85, "V2": 1.02, "V6": -1.4, "V5": 1.37, "O6": -0.03, "O9": -0.06, "O7": -0.05}, "list_of_orders": [{"order": "the ground state's order (spins opposed in none of the V–V pairs at 2.76 Å, half at 2.90 Å, all at 2.95 Å, half at 3.44 Å, none at 3.48 Å, 1/10 at 3.64 Å, half at 3.69 Å, all at 6.48 Å, none at 6.51 Å and all at 6.53 Å)", "energy_meV_per_magnetic_atom": -8.6}, {"order": "spins opposed in none of the V–V pairs at 2.76 Å, half at 2.90 Å, all at 2.95 Å, none at 3.44 Å, none at 3.48 Å, 1/5 at 3.64 Å, all at 3.69 Å, none at 6.48 Å, none at 6.51 Å and none at 6.53 Å", "energy_meV_per_magnetic_atom": -4.3}, {"order": "spins opposed in none of the V–V pairs at 2.76 Å, half at 2.90 Å, all at 2.95 Å, all at 3.44 Å, half at 3.48 Å, 3/10 at 3.64 Å, none at 3.69 Å, none at 6.48 Å, 3/5 at 6.51 Å and none at 6.53 Å", "energy_meV_per_magnetic_atom": -3.8}, {"order": "spins opposed in none of the V–V pairs at 2.76 Å, half at 2.90 Å, all at 2.95 Å, all at 3.44 Å, half at 3.48 Å, 3/10 at 3.64 Å, none at 3.69 Å, none at 6.48 Å, 2/5 at 6.51 Å and none at 6.53 Å", "energy_meV_per_magnetic_atom": -3.5}, {"order": "spins opposed in all of the V–V pairs at 2.76 Å, half at 2.90 Å, all at 2.95 Å, all at 3.44 Å, half at 3.48 Å, 2/5 at 3.64 Å, half at 3.69 Å, all at 6.48 Å, 2/5 at 6.51 Å and all at 6.53 Å", "energy_meV_per_magnetic_atom": -0.4}, {"order": "parallel spins", "energy_meV_per_magnetic_atom": 0}]}, "ground_state": {"method": "r²SCAN+U", "program": "dft", "energy_above_hull_meV_per_atom": 6}, "notes_on_the_results": {"notes": ["By their coarse meshes of k-points, the list's energies can be several meV off.", "In r²SCAN the crystal comes out ferromagnetic instead.", "The crystal's structure is within 0.1 Å of space group Ama2.", "The crystal's relaxation began in space group P6_3mc with 36 atoms in the primitive cell, and didn't keep that symmetry.", "Spins are parallel out to 2.85 Å, and opposed in all of the V2–V6 pairs at 2.87 Å and in all of the V5–V6 pairs at 2.92 Å.", "This is the lowest state found from 79 collinear starts. The list's distances and energies, per V, are from rougher runs with fewer k-points, on the structure relaxed from parallel spins. With the two compared states relaxed and with the full k-points, this state lies 13.1 meV per V below parallel spins. The list leaves out further states, from −0.1 up.", "The electrons with a U may settle in several states, and this is the lowest that a search found in this cell. The orbitals with a U have less symmetry than the starting structure, and the atoms were free to follow. A run that starts from free atoms' orbitals, with high parallel spins, ends instead in a metal. That lies 15 meV per atom above the lowest state that a search of the orbitals finds, with both on a starting guess that a learned potential had relaxed and DFT hadn't."]}}